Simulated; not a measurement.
{"property": "migration barrier of a dopant or an impurity", "host": "BeO", "host_structure": "wurtzite", "guest": "La", "defect": "interstitial La", "charge": 3, "unpaired_electrons": 0, "choice_of_charge": "Only this charge was tried. It needn't be the stable one at a given Fermi level.", "definition": "The highest point of the lowest path that was found on which the guest can travel without end in at least one direction, counted from the defect's lowest form (a form is a relaxed local minimum), at a fixed charge and spin. As for diffusion in equilibrium, the path needn't pass through that form, though a guest that starts there has to get out of it first. The guest may take a host atom's site while that atom stays beside it (within 3.3 Å for the lowest form, unless the path has a lower one, and about 4.6 Å on the way, or 0.3 Å more in the larger cell). It leaves out the energy to form the defect, and any trapping at others.", "method": "Plane-wave PAW DFT in our DFT code, on the host's r²SCAN lattice, with the supercell fixed and all atoms free. Forms were relaxed from many starts and joined by climbing-image elastic bands, in r²SCAN at 420 eV, in 144 sites with one mean-value k-point. The search then went on from its low forms and hops in 432 sites with the Γ point. In all it took 143 relaxations and 133 bands in r²SCAN. r²SCAN's barrier is from single points on the deciding structures, at 520 eV with one mean-value k-point. HSE06's adds to each of those the change from r²SCAN to HSE06 in the 144-site cell, where both relaxed the forms and the bands. HSE06 had no search of its own. The barrier has no spin polarisation. Single points at 420 eV, with the searches' k-points, then tested the lowest form and the highest saddle against r²SCAN's triplet and, if that lay under 2.5 eV above, against a start with opposite spins. Warnings about magnetism can come from those. A charged cell has a uniform background, and no correction, which would nearly cancel in a barrier. There is no zero-point, thermal, spin–orbit or added dispersion term.", "known_errors": "Against measured barriers of interstitials, r²SCAN missed 13 in covalent semiconductors, mostly silicon, by 0.11 eV on average (at worst 0.75 too low); 5 of H, Li and He in TiO₂, SnO₂ and In₂O₃ by 0.42 eV on average (at worst 1.15 too low); and 10 loosely measured ones, most in nitrides, by 0.43 eV on average (at worst 1.15 too low). HSE06 did about as well. None was of a halogen or in HfO₂, ZrO₂ or Al₂O₃, and a measured barrier can include trapping or be along a harder direction. The search can miss a lower form or path. A second one, with other random starts and twice the effort, moved 3 of 97 barriers by over 0.1 eV. VASP, on the same structures, came within 0.02 eV of 18 r²SCAN barriers of closed-shell defects in hosts with a gap, on average, and 0.11 at worst.", "migration_barrier_eV": {"r2SCAN": 2.94, "HSE06": 2.95}, "r2SCAN_barrier_is_for_travel": "in all three dimensions", "directions": {"about": "These are r²SCAN's as relaxed, and those by extent count from form A. Directions and planes are in the conventional cell, and stand for their equivalents, which together may span more dimensions than one path does. All but the lowest had a lighter search, and so are upper bounds.", "r2SCAN_barriers_by_extent_of_travel_eV": {"in all three dimensions": 2.94}, "if_it_never_rests_on_a_host_site": {"r2SCAN_barrier_eV": 1.02, "from_a_form_whose_r2SCAN_energy_is_eV": 2.22, "which_is": "La 1.0 Å from a site of Be, with a displaced Be atom 2.7 Å from it. Nearest to the guest are 1 O at 1.98 Å and 3 O at 2.19 to 2.28 Å."}}, "path": {"about": "Structures and energies here are r²SCAN's as relaxed, before the final single points, and energies count from form A. A letter stands for all of a form's copies by symmetry, and a hop may be taken either way. Up to five of the lowest forms are listed, with those on the path. Other atoms than those named may lie well off their sites.", "forms": {"A": {"r2SCAN_energy_eV": 0.0, "is": "La on a site of Be, with a displaced Be atom 2.9 Å from it. Nearest to the guest are 4 O at 2.15 to 2.18 Å."}, "B": {"r2SCAN_energy_eV": 0.11, "is": "La on a site of Be, with a displaced Be atom 3.0 Å from it. Nearest to the guest are 4 O at 2.14 to 2.18 Å and 1 O at 2.67 Å."}, "C": {"r2SCAN_energy_eV": 0.21, "is": "La on a site of Be, with a displaced Be atom 3.2 Å from it. Nearest to the guest are 4 O at 2.15 to 2.17 Å."}, "D": {"r2SCAN_energy_eV": 0.49, "is": "La on a site of Be, with a displaced Be atom 4.0 Å from it. Nearest to the guest are 4 O at 2.13 to 2.16 Å."}, "E": {"r2SCAN_energy_eV": 1.17, "is": "La on a site of Be, with a displaced Be atom 2.6 Å from it. Nearest to the guest are 4 O at 2.11 to 2.25 Å, 1 O at 2.59 Å and 1 Be at 2.61 Å."}, "F": {"r2SCAN_energy_eV": 1.7, "is": "La 0.3 Å from a site of Be, with a displaced Be atom 2.6 Å from it. Nearest to the guest are 4 O at 2.05 to 2.24 Å and 1 O at 2.52 Å."}, "G": {"r2SCAN_energy_eV": 2.6, "is": "La between the sites, with a displaced Be atom 2.6 Å from it. Nearest to the guest are 4 O at 2.10 to 2.18 Å and 2 Be at 2.60 to 2.61 Å."}}, "hops": [{"hop": 1, "between": ["C", "A"], "largest_moves": "Be by 0.8 Å and Be by 0.8 Å", "r2SCAN_energies_along_it_eV": [0.21, 0.25, 0.12, 0.11, 0.0]}, {"hop": 2, "between": ["C", "G"], "largest_moves": "Be by 2.5 Å, La by 1.2 Å and Be by 1.1 Å", "r2SCAN_energies_along_it_eV": [0.21, 0.62, 1.0, 1.34, 1.88, 2.29, 2.29, 2.38, 2.65, 2.6]}, {"hop": 3, "between": ["G", "D"], "largest_moves": "Be by 2.1 Å, La by 1.5 Å, Be by 1.4 Å, Be by 1.3 Å and O by 1.1 Å", "r2SCAN_energies_along_it_eV": [2.6, 2.94, 2.83, 2.59, 2.3, 1.61, 0.92, 0.94, 0.87, 0.62, 0.49], "is_the_highest": true}, {"hop": 4, "between": ["C", "D"], "largest_moves": "Be by 1.9 Å", "r2SCAN_energies_along_it_eV": [0.21, 0.25, 0.75, 0.96, 0.88, 0.66, 0.59, 0.49]}], "a_sequence_of_hops_that_repeats": [1, 2, 3, 4, 1], "at_the_highest_saddle": "Nearest to the guest are 4 O at 2.04 to 2.27 Å."}, "r2SCAN_as_relaxed_by_sites_in_the_supercell_eV": {"144": 2.88, "432": 2.94, "144, for the larger cell's form and saddle": 2.96}, "structures": {"about": "The cells are the host's r²SCAN ones. The atoms are those within 4.5 Å of the guest, in Å from it, as r²SCAN relaxed them. The saddle needn't lie beside the lowest form.", "space_group": "P6_3mc (186)", "conventional_cell_ang": [[2.69, 0.0, 0.0], [-1.345, 2.33, 0.0], [0.0, 0.0, 4.37]], "supercell_ang": [[0.0, 13.979, 0.0], [-12.106, 6.99, 0.0], [0.0, 0.0, 17.479]], "lowest_form": ["La 0.00 0.00 0.00", "O 0.11 0.06 2.15", "O 1.78 -0.95 -0.76", "O 0.07 2.02 -0.76", "O -1.84 -1.06 -0.47", "O 0.09 0.06 -2.70", "Be 1.54 -2.40 -0.08", "Be -1.31 2.53 -0.08", "Be 1.51 -0.76 2.33", "Be 0.10 1.69 2.33", "Be -1.22 -0.70 2.53", "Be 2.91 0.01 -0.08", "Be 1.46 2.52 -0.08", "Be 1.56 -0.80 -2.34", "Be 0.08 1.75 -2.34", "Be -2.40 -1.39 0.98", "Be -1.39 -2.48 -0.92", "Be -2.84 0.03 -0.92", "O 1.40 -2.25 1.58", "O -1.25 2.34 1.58", "O 0.08 -3.03 -0.67", "O -2.59 1.59 -0.67", "O -1.30 -2.19 1.78", "O -2.55 -0.03 1.78", "O 2.75 0.03 1.59", "O 1.40 2.37 1.59", "O 2.73 1.58 -0.60", "Be -1.28 -0.74 -2.95", "Be 0.07 -3.04 2.16", "Be -2.60 1.59 2.16", "O -1.30 -2.35 -2.69", "O -2.68 0.04 -2.69", "Be 2.77 1.60 2.15", "Be 0.18 -3.14 -2.33", "Be -2.63 1.72 -2.33", "Be 2.77 1.60 -2.28", "O 1.44 -2.33 -2.85", "O -1.30 2.42 -2.85", "O 2.81 0.05 -2.83", "O 1.45 2.41 -2.83", "O 1.48 -0.76 3.92", "O 0.08 1.67 3.92", "O 2.82 -3.15 -0.60", "O -1.32 4.02 -0.60", "O -2.76 -3.22 -0.73", "O -4.17 -0.78 -0.73", "O -1.28 -0.74 4.04", "O 4.21 -0.75 -0.60", "O 1.45 4.02 -0.60", "Be 0.12 0.07 4.44", "Be 0.15 0.09 -4.46"], "highest_saddle": ["La 0.00 0.00 0.00", "O 1.55 -0.90 0.97", "O -0.80 0.46 -1.94", "O -0.66 1.93 0.99", "O -2.00 -0.40 0.99", "Be -1.43 0.83 1.94", "O 2.27 0.30 -1.50", "O 0.87 -2.12 -1.50", "Be 2.03 -1.17 -1.44", "Be -0.63 2.01 -1.85", "Be -2.05 -0.46 -1.85", "O 2.11 1.77 0.72", "O -0.48 -2.71 0.72", "Be 2.45 0.26 1.42", "Be 1.00 -2.26 1.42", "Be 2.19 1.88 -0.94", "Be -0.53 -2.83 -0.94", "Be 0.77 2.64 1.35", "Be -1.90 -1.99 1.35", "O 0.80 2.59 -1.54", "O -1.84 -1.99 -1.54", "O -0.54 0.31 3.06", "Be -0.55 0.32 -3.46", "Be -1.96 2.78 1.25", "Be -3.39 0.31 1.25", "Be 0.86 -0.50 3.49", "O -1.97 2.72 -1.59", "O -3.34 0.35 -1.59", "O 2.23 0.32 3.00", "O 0.84 -2.10 3.00", "O -3.25 1.87 0.70", "O 0.84 -0.48 -3.70", "Be 3.76 -0.35 -0.82", "Be 2.18 -3.08 -0.82", "O 3.77 -0.44 0.75", "O 2.27 -3.04 0.75", "Be -3.26 1.88 -0.98", "Be 2.19 0.35 -3.23", "Be 0.79 -2.08 -3.23", "O 0.84 2.64 2.98", "O -1.86 -2.05 2.98", "Be -0.47 1.91 3.58", "Be -1.89 -0.55 3.58", "O 3.40 -1.96 -1.43", "O -0.55 1.98 -3.69", "O -1.99 -0.51 -3.69", "O 0.80 4.15 0.72", "O -3.19 -2.77 0.72", "Be 3.55 -2.05 1.29", "Be 0.90 2.71 -3.24", "Be -1.90 -2.14 -3.24", "Be 0.79 4.18 -0.93", "Be -3.22 -2.78 -0.93", "O -1.90 2.60 2.95", "O -3.20 0.35 2.95"]}, "warnings_in_any_run_including_those_set_aside": {"cutoff_below_recommended": "The cutoff of 420 eV is below the recommended 500 eV.", "neb_end_point": "The first end point is at least 0.904 eV higher than another geometry on the same side of the energy maximum, so the barrier from this end point is underestimated."}, "run_times": ["a first look at one charge, with several r²SCAN relaxations side by side, in our DFT code (145 atoms): 168 s on 16 vCPUs (AMD EPYC).", "a stretch of the search, which is many r²SCAN relaxations and elastic bands, in our DFT code, 4 runs (145 to 433 atoms): 3,278 to 6,405 s each on 16 vCPUs (AMD EPYC).", "r²SCAN single point, in our DFT code, 2 runs (145 atoms): 26 to 29 s each on 16 vCPUs (AMD EPYC).", "r²SCAN single point, at the higher cutoff and on the finer mesh, in our DFT code, 4 runs (433 atoms): 74 to 80 s each on 16 vCPUs (AMD EPYC).", "relaxations in r²SCAN and then in HSE06, in our DFT code, 2 runs (145 atoms): 121 to 133 s each on 16 vCPUs (AMD EPYC).", "elastic bands in r²SCAN and then in HSE06, with their ends' relaxations, in our DFT code, 2 runs (145 atoms): 523 to 615 s each on 16 vCPUs (AMD EPYC).", "HSE06 single point, in our DFT code (145 atoms): 45 s on 16 vCPUs (AMD EPYC).", "r²SCAN single points that test a closed shell against spin-polarised states, in our DFT code, 3 runs (145 to 433 atoms): 51 to 230 s each on 16 vCPUs (AMD EPYC)."]}